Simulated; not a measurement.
{"formula": "KClO4", "space_group": "Pnma", "property": "relaxed structure and ground state", "method": {"name": "LDA", "program": "dft", "in_general": "The crystal is relaxed with density functional theory in a plane-wave PAW code, using LDA, the local density approximation, with spin. DFT starts from a learned potential's guess (PET-MAD or PET-OMat) where that lies near the starting structure, and from the starting structure too where the guess goes far. A few collinear magnetic orders are tried wherever a moment survives, and the relaxation keeps the starting symmetry unless such an order lowers it. All this is at 0 K, for perfectly ordered crystals, without zero-point energy, spin–orbit coupling, a Hubbard U or long-range dispersion forces.", "caveats": ["Its PAW files were made for PBE, and in tests two programs' LDA formation energies typically differed by 0.01 eV per atom, and by 0.02 in oxides."]}, "structure": {"cell": {"a": 8.503, "b": 5.45, "c": 6.999}, "sites": [["K", "4c", 0.1802, 0.25, 0.159], ["Cl", "4c", 0.071, 0.25, 0.6876], ["O", "4c", 0.2005, 0.25, 0.554], ["O", "4c", 0.4232, 0.25, 0.9121], ["O", "8d", 0.0817, 0.0341, 0.8081]], "relaxed_in": "LDA", "starting_structure": "a measured one from the Crystallography Open Database", "before_relaxation": {"space_group": "Pnma", "cell": {"a": 8.768, "b": 5.624, "c": 7.204}, "sites": [["K", "4c", 0.1804, 0.25, 0.1614], ["Cl", "4c", 0.0695, 0.25, 0.6884], ["O", "4c", 0.194, 0.25, 0.5571], ["O", "4c", 0.4254, 0.25, 0.9061], ["O", "8d", 0.0809, 0.0406, 0.8056]]}}, "values": {"volume_Å3_per_atom": 13.51, "density_g_per_cm3": 2.84, "formation_energy_eV_per_atom": -1.013, "band_gap_eV": 6.09, "least_direct_gap_eV": 6.13, "magnetic_order": "none"}, "measured": ["Measured at 120 K: a = 8.768 Å, b = 5.624 Å and c = 7.204 Å (Marabello et al., Acta Crystallographica A, 2004; COD 9011079). The relaxed volume is 8.7% smaller. In the measured cell, the relaxed fractional coordinates put every atom within 0.07 Å of its measured place."], "notes_on_the_results": {"notes": ["Relaxed KClO₄: space group Pnma, 24 atoms in the primitive cell, 13.51 Å³ per atom, 2.84 g/cm³", "Neighbours: K has 10 O at 2.69 to 3.00 Å [2 more O at 3.37 Å]. Cl has 4 O (2 at 1.44 and 2 at 1.45 Å). O1 has 1 Cl at 1.44 Å and 3 K (1 at 2.77 and 2 at 3.00 Å). O2 has 1 Cl at 1.44 Å and 1 K at 2.69 Å. O3 has 1 Cl at 1.45 Å and 3 K (1 at 2.72, 1 at 2.75 and 1 at 2.85 Å).", "Formation energy: −1.013 eV per atom, from bcc K (space group Im-3m), Cl₂ molecules and O₂ molecules.", "Magnetism: no moments survive from a start with parallel spins.", "Band gap (LDA): 6.09 eV, indirect, from a point near k = (0, 0, 0.3) to Γ. At their nearest, the two edges' k-points lie 0.27 Å⁻¹ apart. The least direct gap is 6.13 eV, at Γ. Here k is in the reciprocal axes of the conventional cell."]}, "run_times": {"this_calculation": ["LDA single point, 2 runs (24 atoms): 13 s (120 k-points) and 76 s (36 k-points, spin-polarised) on 4 vCPUs.", "LDA relaxation (24 atoms, 36 k-points, 7 steps): 18 s on 4 vCPUs (AMD EPYC).", "LDA single point with band energies (24 atoms, 36 k-points, bands at 56 k-points): 6 s on 16 vCPUs (AMD EPYC).", "LDA single point with band energies (24 atoms, 36 k-points, bands at 17 k-points): 18 s on 4 vCPUs (Intel Xeon).", "Together these used 9.9 vCPU-minutes."]}}